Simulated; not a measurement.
{"formula": "SrBi2O6", "space_group": "P-31m", "property": "dielectric response", "method": {"name": "r²SCAN perturbation theory, at 0 K", "program": "dft", "known_error": "In our tests of r²SCAN on salts of Pb or Bi, without spin–orbit coupling, the static permittivity was typically 17% from the measured one and up to 68% (12 crystals), and no electronic permittivity under 10 was compared with a measurement."}, "notes": ["The indices and the reflectance, at normal incidence, hold well below the gap and above the vibrations, and the polarisability is by Clausius and Mossotti's relation. A single permittivity is a mean over directions, and the single index and the reflectance follow from the mean electronic permittivity. The principal indices are listed lowest first, and the birefringence is their spread.", "Tensors have x along a and y in the plane of a and b, and a Born tensor is that of the atom at its site's listed position, with a row for each direction of the field.", "The listed frequencies are harmonic, at Γ and transverse, with each degenerate set given once. Stability away from Γ wasn't calculated.", "The remaining notes are on the crystal's structure and ground state.", "The gap in r²SCAN is typically 20 to 30% too narrow, by our tests."], "caution": "The crystal's structure or ground state is in some doubt; see the notes after the results.", "structure": {"cell": {"a": 5.571, "c": 5.368}, "sites": [["Sr", "1a", 0, 0, 0], ["Bi", "2d", "1/3", "2/3", 0.5], ["O", "6k", 0.3707, 0, 0.283]], "relaxed_in": "r²SCAN", "starting_structure": "a measured one from the Crystallography Open Database"}, "values": {"static_permittivity": 10.8, "electronic_permittivity": 4.05, "ionic_permittivity": 6.79, "refractive_index": 2.01, "principal_refractive_indices": [1.794, 2.113, 2.113], "birefringence": 0.319, "reflectance_below_the_gap": 0.113, "electronic_polarisability_Å3_per_formula_unit": 17.4, "static_permittivity_tensor": [[12.4, 0, 0], [0, 12.4, 0], [0, 0, 7.7]], "electronic_permittivity_tensor": [[4.46, 0, 0], [0, 4.46, 0], [0, 0, 3.22]], "born_charges_e": [{"site": "Sr", "mean": 2.74, "tensor": [[2.5, 0, 0], [0, 2.5, 0], [0, 0, 3.21]]}, {"site": "Bi", "mean": 4.38, "tensor": [[5.3, 0, 0], [0, 5.3, 0], [0, 0, 2.53]]}, {"site": "O", "mean": -1.91, "tensor": [[-1.65, 0, -0.29], [0, -2.72, 0], [-0.47, 0, -1.38]]}], "infrared_active_frequencies_cm-1": [121, 122, 216, 237, 440, 483, 487], "permittivity_that_each_adds": [0.89, 1.09, 0.01, 2.58, 1.82, 0.0, 0.4], "other_optical_frequencies_cm-1": [84, 174, 218, 265, 427, 495, 567, 568, 577], "highest_polar_longitudinal_frequency_cm-1": 583}, "ground_state": {"method": "r²SCAN", "program": "dft", "energy_above_hull_meV_per_atom": 21, "magnetic_order": "none"}, "notes_on_the_results": {"notes": ["Of the 6.79 that the ions add to the mean permittivity, 2.58 comes from the vibration at 237 cm⁻¹ (kinetic energy 91% O), 1.82 from that at 440 cm⁻¹ (91% O) and 1.09 from that at 122 cm⁻¹ (69% Sr and 26% O). The lowest vibration that adds 0.1 or more is at 121 cm⁻¹ (85% Sr and 13% Bi), and adds 0.89. The polar vibrations' mean frequency, weighted by what each adds and taken over inverse squares, is 189 cm⁻¹.", "The lowest optical vibration's kinetic energy is 96% Bi, and the highest one's 100% O.", "The structure's symmetry forbids piezoelectricity.", "The remaining notes are on the crystal's structure and ground state.", "Learned potentials relaxed some other structures of this formula and put them higher, and DFT didn't calculate them, so one may still be lower."]}, "run_times": {"this_property": ["r²SCAN DFPT Γ-point phonons, permittivity and Born charges with their ground state (9 atoms, 5×5×5 k-mesh, 6×6×6 k-mesh for the field's response in a reduced basis): 83 s on 16 vCPUs (AMD EPYC)."]}}